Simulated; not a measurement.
{"formula": "Na2Mg(PO4)F", "space_group": "Pbcn", "property": "band gap", "method": {"name": "HSE06, without phonons or spin–orbit coupling, but for the values that name the coupling", "program": "dft"}, "values": {"band_gap_eV": 6.78, "gap_type": "direct", "valence_top_at": "Γ", "conduction_bottom_at": "Γ", "least_direct_gap_eV": 6.78, "band_gap_with_spin_orbit_eV": 6.78}, "structure": {"cell": {"a": 5.191, "b": 13.686, "c": 11.648}, "sites": [["Na", "8d", 0.2399, 0.2455, 0.1715], ["Na", "8d", 0.2447, 0.3772, 0.9185], ["Mg", "8d", 0.2209, 0.4865, 0.6765], ["P", "8d", 0.2064, 0.1179, 0.9123], ["O", "8d", 0.0871, 0.1018, 0.6076], ["O", "8d", 0.1473, 0.4639, 0.3476], ["O", "8d", 0.2113, 0.2819, 0.3682], ["O", "8d", 0.2362, 0.3909, 0.5418], ["F", "4c", 0, 0.0896, 0.25], ["F", "4c", 0, 0.6232, 0.25]], "relaxed_in": "r²SCAN", "starting_structure": "a measured one from the Crystallography Open Database"}, "ground_state": {"method": "r²SCAN", "program": "dft", "energy_above_hull_meV_per_atom": 0, "band_gap_eV": 5.65, "magnetic_order": "none"}, "notes_on_the_results": {"notes": ["Spin–orbit coupling doesn't change the gap in r²SCAN on this structure, and so is taken not to change HSE06's."], "on_the_method": {"known_error": "In our tests on 19 crystals other than halides to which it gave over 6 eV, HSE06 missed the measured gap, mostly an edge of absorption, by 0.65 eV on average, and was usually too narrow."}}, "run_times": {"this_property": ["HSE06 single point with band energies (72 atoms, 8 k-points, bands at 4 k-points): 42 s on 32 vCPUs (AMD EPYC).", "r²SCAN+SOC single point with band energies (72 atoms, 12 k-points, with a search for the band edges over many further k-points): 1.7 min on 16 vCPUs (Intel Xeon).", "Together these used 50 vCPU-minutes.", "Of these, the runs added for a study of the band edges with spin–orbit coupling (methods run: r²SCAN+SOC) used 28 vCPU-minutes.", "A calculation may also rest on runs that weren't added for it."]}}